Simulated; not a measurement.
{"material": "ZrSi on ZnTe(001)", "family": "semiconductors under one contact", "design": {"semiconductor": "ZnTe", "face": "(001)", "contact": "ZrSi"}, "name": "ZrSi on ZnTe(001)", "semiconductor": "ZnTe", "semiconductor_face": "(001)", "contact": "ZrSi", "contact_structure": "FeB type", "contact_space_group": "Pnma", "spin": "none, so any magnetic order is left out", "terminating_element": null, "segregated_element": null, "method": "Periodic cells of alternating semiconductor and contact, each with two interfaces and its own orientation of the contact, which takes the strain. The learned potential PET-MAD chose each cell's endings and arrangement. Our DFT code then relaxed all but the semiconductor's middle in r²SCAN (PAW, 480 eV). A barrier joins r²SCAN's Fermi level to the bulk's HSE06 band edges through the electrostatic potential in that middle, with spin–orbit coupling in the valence edge. It and the interface energy are means of the cell's two interfaces. The interface energy is against the bulk semiconductor and the strained contact, whose strain energy is the learned potential's, at the chemical potentials given, which are in the middle of any range that is left free, and against the pure element for any added atoms. That with no reservoir has each cell at the potentials that favour it least, of those that the two crystals allow. A relaxation has settled once its forces are under 0.12 eV/Å and the next step promises under 0.03 eV, or once they are under 0.35 eV/Å and two steps have gained under 0.03 eV.", "check_against_measurements": {"summary": "The calculated electron barriers were compared with 84 published values, for cleanly laid metals and a few silicides on 16 semiconductors, and their difference between two semiconductors under one contact was 0.42 eV off (root mean square), or 0.38 eV without two partly finished cases. Diamond, SiC, GaN and ZnO were then set aside, as their barriers had been 0.6 to 1.2 eV off in separate checks of changing the contact, and on the other eleven it was 0.30 eV off, against 0.58 eV for predicting none, with barriers that were 0.16 eV too low on average, and nearly 0.4 eV on ZnS, ZnTe and CdTe. The difference between two contacts on one III–V crystal was worse than predicting none, and so was that between two nitrides or other such compounds on Si or Ge. On Ge, counting a later comparison, six of the seven contacts that were calculated under 0.35 eV measure 0.49 to 0.60. The ordered alloys, InAs, GaSb, AlSb, AlP, BP, BAs, BeTe, CdSe, the polar faces of CdS, compound contacts on any of these but Si and Ge, hole barriers, interface energies and the effect of changing the face are unchecked.", "properties": {"electron barrier": {"bar": "missed, with an error in a change of 0.42 eV, against a bar of 0.40 and 1.50 for predicting no change, once two partly finished cases are counted", "least_change_taken_as_resolved": "0.45 eV"}}, "failed": {"a barrier's change between two contacts on one III–V crystal": "an error in a change of 0.22 eV, against a bar of 0.40 and 0.17 for predicting no change", "a barrier's change between two nitrides or other such compounds on Si or Ge": "an error in a change of 0.36 eV, against a bar of 0.40 and 0.26 for predicting no change"}}, "notes": ["every interface is clean and at 0 K; the search lets the outer 3 to 4 Å of each crystal mix, which for a reactive metal can take up most or all of the contact, as that may be only 11 Å thick", "the search is short and can miss the lowest arrangement, and the barriers have no image lowering or band bending", "the k-mesh is shifted to leave out the zone's centre, so states at a band's very edge aren't sampled; a negative barrier means that the Fermi level lies in the band, and its size is rough", "VASP supplied the band edges' small steps from the k-mesh to the true extrema, and the spin–orbit shift"], "caution": "Some of these results are doubtful; see the notes after them.", "electron_barrier_eV": 1.34, "hole_barrier_eV": 0.62, "hse06_band_gap_eV": 1.96, "interface_energy_J_per_m2": 0.81, "interface_energy_with_no_reservoir_J_per_m2": 2.0, "values_are": "means over the cells", "cells_without_a_result": 0, "barrier_standard_error_eV": 0.15, "barrier_standard_error_is": "from the difference between a cell's two interfaces", "chemical_potentials_against_the_elements_eV": {"Zn": -0.57, "Te": -0.57, "Zr": -0.99, "Si": -0.99}, "cells": [{"contact_face": "(011)", "contact_strains_percent": [4.7, -2.4], "area_angstrom2": 93.5, "formula": "Si32Te45Zn38Zr41", "electron_barrier_eV": 1.21, "hole_barrier_eV": 0.75, "interface_energy_J_per_m2": 0.56, "rough_electron_barriers_at_the_semiconductors_upper_and_lower_faces_from_the_field_in_its_middle_eV": [1.64, 0.79], "k_mesh": [4, 4, 1], "largest_force_eV_per_angstrom": 0.081, "relaxation_settled": true, "thickest_mixed_layer_angstrom": 0.0, "contact_atoms": 73, "contact_atoms_over_3.6_angstrom_from_the_semiconductors": 54, "structure_from_the_learned_potential": {"lattice_angstrom": [[4.324, 8.647, 0.0], [-8.647, 4.324, 0.0], [4.378, 2.975, 40.687]], "species": ["Zr", "Zr", "Zr", "Zr", "Si", "Si", "Si", "Si", "Si", "Si", "Si", "Si", "Zr", "Zr", "Zr", "Zr", "Zr", "Zr", "Zr", "Zr", "Te", "Te", "Zr", "Te", "Te", "Te", "Zn", "Zn", "Zn", "Zn", "Te", "Te", "Te", "Te", "Te", "Zn", "Zn", "Zn", "Zn", "Zn", "Te", "Te", "Te", "Te", "Te", "Zn", "Zn", "Zn", "Zn", "Zn", "Te", "Te", "Te", "Te", "Te", "Zn", "Zn", "Zn", "Zn", "Zn", "Te", "Te", "Te", "Te", "Te", "Zn", "Zn", "Zn", "Zn", "Zn", "Te", "Te", "Te", "Te", "Te", "Zn", "Zn", "Zn", "Zn", "Zn", "Te", "Te", "Te", "Te", "Te", "Zn", "Zn", "Zn", "Zn", "Zn", "Te", "Te", "Te", "Te", "Te", "Zn", "Zn", "Zn", "Te", "Zn", "Te", "Te", "Te", "Te", "Zr", "Zr", "Zr", "Zr", "Zr", "Zr", "Zr", "Zr", "Si", "Si", "Si", "Si", "Si", "Si", "Si", "Si", "Zr", "Zr", "Zr", "Zr", "Zr", "Zr", "Zr", "Zr", "Si", "Si", "Si", "Si", "Si", "Si", "Si", "Si", "Zr", "Zr", "Zr", "Zr", "Zr", "Zr", "Zr", "Zr", "Si", "Si", "Si", "Si", "Si", "Si", "Si", "Si", "Zr", "Zr", "Zr", "Zr"], "cartesian_positions_angstrom": [[-1.834, 8.321, -17.693], [1.792, 8.477, -17.667], [-4.742, 6.264, -17.658], [0.314, 1.838, -17.641], [-4.314, 12.023, -16.918], [-0.157, 10.434, -16.901], [1.971, 3.954, -16.903], [-2.138, 5.547, -16.894], [-0.045, 6.833, -16.301], [-6.607, 4.64, -16.094], [-4.227, 8.524, -16.101], [-2.1, 2.149, -15.913], [2.489, 6.148, -15.446], [-2.576, 10.58, -15.419], [-4.031, 4.044, -15.369], [-0.34, 4.191, -15.319], [-6.037, 6.866, -14.781], [-2.412, 7.076, -14.778], [0.499, 8.926, -14.766], [-0.416, 0.49, -14.726], [0.077, 6.426, -13.097], [-0.764, 10.816, -13.08], [-2.337, 2.803, -13.082], [-4.498, 11.1, -13.013], [0.455, 2.538, -12.885], [-4.095, 5.776, -12.835], [-1.93, 6.439, -11.249], [2.098, 6.564, -11.243], [-6.187, 6.471, -11.201], [-2.546, 10.857, -11.174], [2.102, 8.896, -10.158], [-2.097, 4.123, -10.104], [-2.191, 8.635, -9.876], [-6.387, 8.686, -9.849], [-6.535, 4.35, -9.766], [0.102, 8.672, -8.453], [-4.203, 4.271, -8.442], [-0.017, 4.284, -8.434], [4.115, 8.714, -8.429], [-4.289, 8.65, -8.254], [0.01, 10.797, -6.891], [-4.31, 6.432, -6.886], [-4.334, 10.87, -6.885], [-0.012, 2.175, -6.872], [0.001, 6.483, -6.945], [2.162, 6.486, -5.35], [-2.162, 2.162, -5.35], [-2.162, 6.486, -5.35], [-2.162, 10.809, -5.35], [-6.486, 6.486, -5.35], [2.162, 8.647, -3.822], [-2.162, 4.324, -3.822], [-2.162, 8.647, -3.822], [-6.486, 4.324, -3.822], [-6.486, 8.647, -3.822], [-4.324, 8.647, -2.293], [0.0, 0.0, -2.293], [0.0, 4.324, -2.293], [0.0, 8.647, -2.293], [-4.324, 4.324, -2.293], [-4.324, 10.809, -0.764], [0.0, 2.162, -0.764], [0.0, 6.486, -0.764], [0.0, 10.809, -0.764], [-4.324, 6.486, -0.764], [-2.162, 6.486, 0.764], [-2.162, 10.809, 0.764], [-6.486, 6.486, 0.764], [2.162, 6.486, 0.764], [-2.162, 2.162, 0.764], [-2.162, 8.647, 2.293], [-6.486, 4.324, 2.293], [-6.486, 8.647, 2.293], [2.162, 8.647, 2.293], [-2.162, 4.324, 2.293], [0.0, 4.324, 3.822], [0.0, 8.647, 3.822], [-4.324, 4.324, 3.822], [-4.324, 8.647, 3.822], [-8.647, 4.324, 3.822], [0.0, 6.486, 5.35], [0.0, 10.809, 5.35], [-4.324, 6.486, 5.35], [-4.324, 10.809, 5.35], [0.0, 2.162, 5.35], [-6.496, 6.41, 6.933], [2.172, 6.349, 6.845], [-2.158, 2.18, 6.836], [-2.175, 6.624, 6.904], [-2.174, 10.871, 6.924], [2.26, 8.62, 8.286], [-6.222, 8.587, 8.409], [-2.386, 8.734, 8.433], [-6.303, 4.311, 8.534], [-2.305, 4.321, 8.44], [0.101, 4.41, 9.328], [-0.051, 8.774, 9.391], [-8.544, 4.255, 9.796], [-0.223, 6.629, 11.025], [-2.414, 4.091, 11.15], [-4.737, 10.606, 11.304], [0.179, 10.594, 11.414], [0.016, 2.183, 11.427], [-4.623, 6.879, 11.725], [-4.842, 4.217, 13.092], [-4.075, 12.714, 13.133], [1.658, 6.296, 13.147], [-2.043, 6.116, 13.165], [-1.928, 2.606, 13.676], [-4.045, 9.041, 13.781], [-6.897, 7.029, 13.797], [-0.485, 9.17, 13.829], [2.115, 8.561, 14.473], [-0.214, 4.632, 14.497], [-2.367, 11.153, 14.49], [-4.383, 6.336, 14.712], [-4.294, 2.757, 15.284], [2.252, 4.903, 15.306], [-0.159, 1.19, 15.304], [-2.308, 7.63, 15.318], [0.295, 6.904, 16.052], [-4.779, 11.373, 16.063], [-6.215, 4.752, 16.076], [-2.61, 4.852, 16.105], [-4.75, 7.775, 16.918], [-2.604, 1.276, 16.849], [-1.837, 9.826, 16.859], [0.331, 3.349, 16.874], [-0.016, 0.584, 17.654], [-2.155, 7.058, 17.673], [-4.515, 3.291, 17.655], [1.975, 5.464, 17.662], [-0.09, 8.356, 18.36], [-6.576, 6.203, 18.374], [-4.227, 9.998, 18.373], [-2.069, 3.481, 18.373], [-3.989, 5.5, 19.165], [2.495, 7.67, 19.157], [-6.908, 3.446, 19.159], [-0.418, 5.599, 19.16], [-2.555, 8.496, 19.937], [-0.396, 2.013, 19.93], [0.356, 10.554, 19.928], [-6.129, 8.405, 19.944], [-6.457, 5.652, 20.725], [0.036, 7.795, 20.729], [-2.315, 4.027, 20.716], [-4.482, 10.496, 20.723], [2.096, 9.097, 21.427], [-4.371, 6.949, 21.427], [-2.038, 10.698, 21.432], [0.124, 4.232, 21.437], [-1.799, 6.238, 22.237], [-3.955, 12.71, 22.174], [-4.718, 4.168, 22.211], [1.782, 6.338, 22.266]]}, "structure_relaxed_in_r2scan": {"lattice_angstrom": [[4.324, 8.647, 0.0], [-8.647, 4.324, 0.0], [4.45, 2.977, 40.715]], "species": ["Zr", "Zr", "Zr", "Zr", "Si", "Si", "Si", "Si", "Si", "Si", "Si", "Si", "Zr", "Zr", "Zr", "Zr", "Zr", "Zr", "Zr", "Zr", "Te", "Te", "Zr", "Te", "Te", "Te", "Zn", "Zn", "Zn", "Zn", "Te", "Te", "Te", "Te", "Te", "Zn", "Zn", "Zn", "Zn", "Zn", "Te", "Te", "Te", "Te", "Te", "Zn", "Zn", "Zn", "Zn", "Zn", "Te", "Te", "Te", "Te", "Te", "Zn", "Zn", "Zn", "Zn", "Zn", "Te", "Te", "Te", "Te", "Te", "Zn", "Zn", "Zn", "Zn", "Zn", "Te", "Te", "Te", "Te", "Te", "Zn", "Zn", "Zn", "Zn", "Zn", "Te", "Te", "Te", "Te", "Te", "Zn", "Zn", "Zn", "Zn", "Zn", "Te", "Te", "Te", "Te", "Te", "Zn", "Zn", "Zn", "Te", "Zn", "Te", "Te", "Te", "Te", "Zr", "Zr", "Zr", "Zr", "Zr", "Zr", "Zr", "Zr", "Si", "Si", "Si", "Si", "Si", "Si", "Si", "Si", "Zr", "Zr", "Zr", "Zr", "Zr", "Zr", "Zr", "Zr", "Si", "Si", "Si", "Si", "Si", "Si", "Si", "Si", "Zr", "Zr", "Zr", "Zr", "Zr", "Zr", "Zr", "Zr", "Si", "Si", "Si", "Si", "Si", "Si", "Si", "Si", "Zr", "Zr", "Zr", "Zr"], "cartesian_positions_angstrom": [[-1.854, 8.331, -17.704], [1.769, 8.461, -17.67], [-4.768, 6.25, -17.673], [0.308, 1.855, -17.655], [-4.335, 12.037, -16.919], [-0.168, 10.447, -16.913], [1.963, 3.966, -16.888], [-2.163, 5.544, -16.918], [-0.07, 6.817, -16.323], [-6.637, 4.654, -16.101], [-4.244, 8.515, -16.114], [-2.108, 2.157, -15.953], [2.482, 6.164, -15.42], [-2.587, 10.587, -15.424], [-4.049, 4.051, -15.394], [-0.344, 4.197, -15.342], [-5.997, 6.864, -14.761], [-2.404, 7.046, -14.799], [0.496, 8.939, -14.799], [-0.436, 0.477, -14.721], [0.117, 6.45, -13.132], [-0.768, 10.838, -13.11], [-2.368, 2.925, -13.083], [-4.49, 11.074, -13.008], [0.434, 2.546, -12.927], [-4.085, 5.76, -12.823], [-1.9, 6.456, -11.271], [2.093, 6.557, -11.239], [-6.212, 6.459, -11.246], [-2.519, 10.85, -11.185], [2.114, 8.881, -10.122], [-2.082, 4.148, -10.08], [-2.176, 8.631, -9.868], [-6.383, 8.664, -9.852], [-6.532, 4.351, -9.771], [0.118, 8.658, -8.439], [-4.201, 4.279, -8.446], [-0.007, 4.28, -8.424], [4.121, 8.697, -8.423], [-4.285, 8.639, -8.26], [0.013, 10.798, -6.887], [-4.31, 6.428, -6.875], [-4.329, 10.858, -6.876], [-0.011, 2.166, -6.863], [0.002, 6.476, -6.927], [2.162, 6.486, -5.35], [-2.162, 2.162, -5.35], [-2.162, 6.486, -5.35], [-2.162, 10.809, -5.35], [-6.486, 6.486, -5.35], [2.162, 8.647, -3.822], [-2.162, 4.324, -3.822], [-2.162, 8.647, -3.822], [-6.486, 4.324, -3.822], [-6.486, 8.647, -3.822], [-4.324, 8.647, -2.293], [0.0, 0.0, -2.293], [0.0, 4.324, -2.293], [0.0, 8.647, -2.293], [-4.324, 4.324, -2.293], [-4.324, 10.809, -0.764], [0.0, 2.162, -0.764], [0.0, 6.486, -0.764], [0.0, 10.809, -0.764], [-4.324, 6.486, -0.764], [-2.162, 6.486, 0.764], [-2.162, 10.809, 0.764], [-6.486, 6.486, 0.764], [2.162, 6.486, 0.764], [-2.162, 2.162, 0.764], [-2.162, 8.647, 2.293], [-6.486, 4.324, 2.293], [-6.486, 8.647, 2.293], [2.162, 8.647, 2.293], [-2.162, 4.324, 2.293], [0.0, 4.324, 3.822], [0.0, 8.647, 3.822], [-4.324, 4.324, 3.822], [-4.324, 8.647, 3.822], [-8.647, 4.324, 3.822], [0.0, 6.486, 5.35], [0.0, 10.809, 5.35], [-4.324, 6.486, 5.35], [-4.324, 10.809, 5.35], [0.0, 2.162, 5.35], [-6.508, 6.416, 6.937], [2.169, 6.344, 6.843], [-2.155, 2.205, 6.846], [-2.169, 6.645, 6.896], [-2.177, 10.874, 6.927], [2.252, 8.628, 8.268], [-6.227, 8.588, 8.409], [-2.402, 8.735, 8.426], [-6.323, 4.316, 8.53], [-2.304, 4.344, 8.47], [0.105, 4.461, 9.311], [-0.058, 8.772, 9.362], [-8.572, 4.278, 9.785], [-0.236, 6.697, 11.072], [-2.443, 4.067, 11.169], [-4.763, 10.611, 11.277], [0.127, 10.618, 11.372], [-0.004, 2.158, 11.439], [-4.654, 6.866, 11.773], [-4.841, 4.192, 13.123], [-4.089, 12.668, 13.134], [1.657, 6.337, 13.143], [-2.063, 6.076, 13.175], [-1.925, 2.604, 13.706], [-4.069, 9.04, 13.769], [-6.921, 6.974, 13.814], [-0.475, 9.152, 13.767], [2.108, 8.554, 14.509], [-0.196, 4.639, 14.488], [-2.359, 11.119, 14.512], [-4.396, 6.327, 14.709], [-4.31, 2.736, 15.289], [2.223, 4.882, 15.283], [-0.162, 1.168, 15.303], [-2.306, 7.634, 15.289], [0.278, 6.91, 16.05], [-4.785, 11.341, 16.064], [-6.212, 4.755, 16.079], [-2.612, 4.838, 16.092], [-4.741, 7.768, 16.9], [-2.602, 1.275, 16.854], [-1.844, 9.813, 16.867], [0.329, 3.342, 16.862], [-0.014, 0.573, 17.662], [-2.155, 7.046, 17.669], [-4.516, 3.28, 17.657], [1.972, 5.453, 17.648], [-0.079, 8.356, 18.367], [-6.567, 6.206, 18.372], [-4.21, 9.986, 18.378], [-2.054, 3.486, 18.377], [-3.986, 5.507, 19.168], [2.496, 7.669, 19.149], [-6.896, 3.433, 19.169], [-0.401, 5.592, 19.167], [-2.521, 8.49, 19.952], [-0.37, 2.014, 19.947], [0.373, 10.566, 19.941], [-6.103, 8.412, 19.946], [-6.438, 5.647, 20.736], [0.058, 7.79, 20.745], [-2.301, 4.029, 20.732], [-4.461, 10.489, 20.731], [2.129, 9.101, 21.434], [-4.338, 6.956, 21.441], [-1.996, 10.7, 21.459], [0.173, 4.244, 21.456], [-1.76, 6.243, 22.264], [-3.915, 12.707, 22.18], [-4.685, 4.177, 22.239], [1.827, 6.345, 22.274]]}}, {"contact_face": "(100)", "contact_strains_percent": [-0.7, -6.7], "area_angstrom2": 112.2, "formula": "Si48Te56Zn47Zr60", "electron_barrier_eV": 1.4, "hole_barrier_eV": 0.56, "interface_energy_J_per_m2": 0.99, "rough_electron_barriers_at_the_semiconductors_upper_and_lower_faces_from_the_field_in_its_middle_eV": [1.48, 1.32], "k_mesh": [4, 2, 1], "largest_force_eV_per_angstrom": 0.099, "relaxation_settled": true, "thickest_mixed_layer_angstrom": 0.0, "contact_atoms": 108, "contact_atoms_over_3.6_angstrom_from_the_semiconductors": 84, "structure_from_the_learned_potential": {"lattice_angstrom": [[8.647, 0.0, 0.0], [0.0, 12.971, 0.0], [0.579, -0.828, 43.739]], "species": ["Si", "Si", "Si", "Si", "Si", "Si", "Si", "Si", "Si", "Si", "Si", "Si", "Zr", "Zr", "Zr", "Zr", "Zr", "Zr", "Zr", "Zr", "Zr", "Zr", "Zr", "Zr", "Te", "Te", "Te", "Te", "Te", "Zn", "Te", "Zn", "Zn", "Te", "Zn", "Zn", "Zn", "Te", "Te", "Te", "Te", "Te", "Te", "Zn", "Zn", "Zn", "Zn", "Zn", "Zn", "Te", "Te", "Te", "Te", "Te", "Te", "Zn", "Zn", "Zn", "Zn", "Zn", "Zn", "Te", "Te", "Te", "Te", "Te", "Te", "Zn", "Zn", "Zn", "Zn", "Zn", "Zn", "Te", "Te", "Te", "Te", "Te", "Te", "Zn", "Zn", "Zn", "Zn", "Zn", "Zn", "Te", "Te", "Te", "Te", "Te", "Te", "Zn", "Zn", "Zn", "Zn", "Zn", "Zn", "Te", "Te", "Te", "Te", "Te", "Te", "Zn", "Zn", "Zn", "Zn", "Zn", "Zn", "Te", "Te", "Te", "Te", "Te", "Te", "Zn", "Zn", "Zn", "Zn", "Te", "Te", "Te", "Te", "Te", "Zn", "Te", "Te", "Zr", "Zr", "Zr", "Zr", "Zr", "Zr", "Zr", "Zr", "Zr", "Zr", "Zr", "Zr", "Si", "Si", "Si", "Si", "Si", "Si", "Si", "Si", "Si", "Si", "Si", "Si", "Zr", "Zr", "Zr", "Zr", "Zr", "Zr", "Zr", "Zr", "Zr", "Zr", "Zr", "Zr", "Si", "Si", "Si", "Si", "Si", "Si", "Si", "Si", "Si", "Si", "Si", "Si", "Zr", "Zr", "Zr", "Zr", "Zr", "Zr", "Zr", "Zr", "Zr", "Zr", "Zr", "Zr", "Si", "Si", "Si", "Si", "Si", "Si", "Si", "Si", "Si", "Si", "Si", "Si", "Zr", "Zr", "Zr", "Zr", "Zr", "Zr", "Zr", "Zr", "Zr", "Zr", "Zr", "Zr"], "cartesian_positions_angstrom": [[1.628, 11.76, -17.269], [4.518, 9.614, -17.245], [1.627, 5.274, -17.224], [4.516, 3.094, -17.221], [7.407, 7.449, -17.223], [7.412, 0.963, -17.219], [2.278, 9.491, -16.637], [8.009, 11.681, -16.634], [5.16, 7.328, -16.622], [5.154, 0.85, -16.582], [8.022, 5.196, -16.571], [2.257, 3.034, -16.548], [3.804, 5.217, -15.73], [0.932, 7.414, -15.709], [0.955, 0.9, -15.707], [6.66, 9.589, -15.698], [3.748, 11.744, -15.698], [6.69, 3.083, -15.682], [0.898, 10.695, -14.739], [3.852, 8.498, -14.683], [6.697, 12.824, -14.579], [3.794, 1.956, -14.575], [0.853, 4.253, -14.542], [6.652, 6.335, -14.539], [8.176, 8.556, -13.471], [2.468, 6.384, -13.444], [5.161, 4.139, -13.423], [8.19, 2.031, -13.388], [5.053, 10.729, -13.305], [2.344, 12.889, -13.2], [8.54, 11.78, -12.388], [5.497, 7.729, -12.301], [5.183, 1.01, -12.228], [8.081, 5.545, -12.021], [2.696, 2.09, -11.775], [1.724, 6.442, -10.775], [6.6, 10.83, -10.8], [2.059, 8.842, -10.056], [2.244, 12.972, -10.019], [6.746, 3.93, -10.043], [2.364, 4.104, -9.928], [6.33, 8.487, -9.849], [6.289, 0.208, -9.824], [0.058, 0.047, -8.534], [4.554, 4.398, -8.477], [0.044, 8.616, -8.4], [4.1, 8.679, -8.398], [0.131, 4.206, -8.386], [4.178, 0.072, -8.28], [4.348, 2.268, -6.848], [4.328, 6.501, -6.901], [4.297, 10.826, -6.859], [0.016, 2.094, -6.851], [0.016, 6.43, -6.912], [8.616, 10.834, -6.94], [6.486, 10.809, -5.35], [6.486, 2.162, -5.35], [6.486, 6.486, -5.35], [2.162, 10.809, -5.35], [2.162, 2.162, -5.35], [2.162, 6.486, -5.35], [6.486, 12.971, -3.822], [6.486, 4.324, -3.822], [6.486, 8.647, -3.822], [2.162, 12.971, -3.822], [2.162, 4.324, -3.822], [2.162, 8.647, -3.822], [0.0, 8.647, -2.293], [0.0, 0.0, -2.293], [0.0, 4.324, -2.293], [4.324, 8.647, -2.293], [4.324, 0.0, -2.293], [4.324, 4.324, -2.293], [0.0, 10.809, -0.764], [0.0, 2.162, -0.764], [0.0, 6.486, -0.764], [4.324, 10.809, -0.764], [4.324, 2.162, -0.764], [4.324, 6.486, -0.764], [2.162, 6.486, 0.764], [2.162, 10.809, 0.764], [2.162, 2.162, 0.764], [6.486, 6.486, 0.764], [6.486, 10.809, 0.764], [6.486, 2.162, 0.764], [2.162, 8.647, 2.293], [2.162, 12.971, 2.293], [2.162, 4.324, 2.293], [6.486, 8.647, 2.293], [6.486, 12.971, 2.293], [6.486, 4.324, 2.293], [4.324, 4.324, 3.822], [4.324, 8.647, 3.822], [4.324, 0.0, 3.822], [8.647, 4.324, 3.822], [8.647, 8.647, 3.822], [8.647, 0.0, 3.822], [4.324, 6.486, 5.35], [4.324, 10.809, 5.35], [4.324, 2.162, 5.35], [8.647, 6.486, 5.35], [8.647, 10.809, 5.35], [8.647, 2.162, 5.35], [6.506, 2.124, 6.895], [6.469, 6.533, 6.848], [6.494, 10.828, 6.833], [2.13, 2.185, 6.925], [2.16, 6.508, 6.919], [2.145, 10.81, 6.912], [6.736, 8.667, 8.306], [2.371, 4.344, 8.461], [1.973, 8.666, 8.474], [6.784, 12.948, 8.454], [1.917, 0.008, 8.519], [6.374, 4.297, 8.545], [4.351, 0.025, 8.635], [4.374, 8.589, 9.164], [0.087, 4.602, 9.502], [5.736, 3.692, 11.148], [8.274, 7.285, 11.2], [3.423, 6.158, 11.503], [5.025, 9.252, 11.709], [0.284, 10.911, 12.278], [0.097, 4.169, 12.291], [5.976, 6.482, 12.286], [5.837, 0.105, 12.311], [2.914, 2.172, 12.325], [7.315, 8.79, 13.47], [1.413, 6.533, 13.538], [4.354, 4.368, 13.556], [7.093, 2.298, 13.59], [1.52, 0.076, 13.67], [4.335, 11.002, 13.697], [4.345, 7.659, 14.337], [7.277, 11.971, 14.591], [7.256, 5.494, 14.592], [1.496, 3.299, 14.634], [4.365, 1.154, 14.676], [1.546, 9.824, 14.668], [8.579, 1.116, 15.52], [5.73, 9.719, 15.526], [2.83, 5.413, 15.522], [8.615, 7.602, 15.525], [5.698, 3.284, 15.588], [2.843, 11.932, 15.647], [2.258, 7.675, 16.093], [5.088, 5.575, 16.102], [7.995, 9.858, 16.14], [7.968, 3.378, 16.15], [5.126, 12.016, 16.199], [2.196, 1.214, 16.2], [6.48, 1.173, 17.185], [6.47, 7.647, 17.143], [3.583, 3.342, 17.182], [0.697, 11.976, 17.182], [3.607, 9.795, 17.164], [0.707, 5.492, 17.152], [0.695, 2.255, 18.204], [0.725, 8.726, 18.17], [6.466, 4.423, 18.18], [3.594, 0.089, 18.224], [6.486, 10.878, 18.203], [3.594, 6.566, 18.185], [7.992, 0.143, 19.222], [7.993, 6.637, 19.195], [5.108, 2.313, 19.219], [2.231, 10.946, 19.211], [5.113, 8.781, 19.207], [2.219, 4.476, 19.213], [8.606, 4.371, 19.804], [8.621, 10.842, 19.809], [5.734, 6.525, 19.803], [2.844, 2.211, 19.813], [5.736, 0.04, 19.816], [2.851, 8.682, 19.803], [7.248, 2.262, 20.82], [7.255, 8.739, 20.812], [4.366, 4.424, 20.816], [1.485, 0.096, 20.82], [4.37, 10.9, 20.816], [1.484, 6.582, 20.814], [1.481, 3.342, 21.852], [1.487, 9.821, 21.85], [7.249, 5.5, 21.849], [4.365, 1.178, 21.852], [7.252, 11.985, 21.852], [4.369, 7.657, 21.847], [8.615, 1.126, 22.861], [8.616, 7.604, 22.858], [5.73, 3.281, 22.865], [2.849, 11.933, 22.858], [5.735, 9.766, 22.854], [2.849, 5.441, 22.863], [7.992, 3.387, 23.462], [7.991, 9.871, 23.455], [5.112, 5.544, 23.457], [2.227, 1.229, 23.463], [5.107, 12.036, 23.455], [2.228, 7.705, 23.453], [6.477, 1.163, 24.473], [6.477, 7.65, 24.47], [3.591, 3.326, 24.484], [0.703, 11.982, 24.462], [3.594, 9.811, 24.454], [0.708, 5.49, 24.479], [0.715, 2.25, 25.512], [0.71, 8.732, 25.489], [6.481, 4.398, 25.508], [3.595, 0.091, 25.508], [6.465, 10.902, 25.498], [3.601, 6.564, 25.493]]}, "structure_relaxed_in_r2scan": {"lattice_angstrom": [[8.647, 0.0, 0.0], [0.0, 12.971, 0.0], [0.59, -0.841, 43.709]], "species": ["Si", "Si", "Si", "Si", "Si", "Si", "Si", "Si", "Si", "Si", "Si", "Si", "Zr", "Zr", "Zr", "Zr", "Zr", "Zr", "Zr", "Zr", "Zr", "Zr", "Zr", "Zr", "Te", "Te", "Te", "Te", "Te", "Zn", "Te", "Zn", "Zn", "Te", "Zn", "Zn", "Zn", "Te", "Te", "Te", "Te", "Te", "Te", "Zn", "Zn", "Zn", "Zn", "Zn", "Zn", "Te", "Te", "Te", "Te", "Te", "Te", "Zn", "Zn", "Zn", "Zn", "Zn", "Zn", "Te", "Te", "Te", "Te", "Te", "Te", "Zn", "Zn", "Zn", "Zn", "Zn", "Zn", "Te", "Te", "Te", "Te", "Te", "Te", "Zn", "Zn", "Zn", "Zn", "Zn", "Zn", "Te", "Te", "Te", "Te", "Te", "Te", "Zn", "Zn", "Zn", "Zn", "Zn", "Zn", "Te", "Te", "Te", "Te", "Te", "Te", "Zn", "Zn", "Zn", "Zn", "Zn", "Zn", "Te", "Te", "Te", "Te", "Te", "Te", "Zn", "Zn", "Zn", "Zn", "Te", "Te", "Te", "Te", "Te", "Zn", "Te", "Te", "Zr", "Zr", "Zr", "Zr", "Zr", "Zr", "Zr", "Zr", "Zr", "Zr", "Zr", "Zr", "Si", "Si", "Si", "Si", "Si", "Si", "Si", "Si", "Si", "Si", "Si", "Si", "Zr", "Zr", "Zr", "Zr", "Zr", "Zr", "Zr", "Zr", "Zr", "Zr", "Zr", "Zr", "Si", "Si", "Si", "Si", "Si", "Si", "Si", "Si", "Si", "Si", "Si", "Si", "Zr", "Zr", "Zr", "Zr", "Zr", "Zr", "Zr", "Zr", "Zr", "Zr", "Zr", "Zr", "Si", "Si", "Si", "Si", "Si", "Si", "Si", "Si", "Si", "Si", "Si", "Si", "Zr", "Zr", "Zr", "Zr", "Zr", "Zr", "Zr", "Zr", "Zr", "Zr", "Zr", "Zr"], "cartesian_positions_angstrom": [[1.617, 11.772, -17.275], [4.507, 9.617, -17.261], [1.613, 5.284, -17.247], [4.496, 3.108, -17.247], [7.397, 7.462, -17.26], [7.389, 0.974, -17.241], [2.272, 9.502, -16.621], [7.999, 11.69, -16.63], [5.16, 7.336, -16.626], [5.139, 0.863, -16.57], [8.008, 5.206, -16.582], [2.253, 3.046, -16.535], [3.792, 5.223, -15.751], [0.906, 7.412, -15.732], [0.922, 0.91, -15.735], [6.655, 9.576, -15.724], [3.739, 11.734, -15.707], [6.656, 3.083, -15.707], [0.876, 10.705, -14.739], [3.837, 8.482, -14.668], [6.687, 12.818, -14.588], [3.758, 1.942, -14.581], [0.809, 4.268, -14.562], [6.63, 6.339, -14.571], [8.157, 8.558, -13.482], [2.435, 6.367, -13.463], [5.138, 4.134, -13.433], [8.175, 2.038, -13.41], [5.066, 10.703, -13.338], [2.298, 12.898, -13.22], [8.571, 11.794, -12.355], [5.498, 7.744, -12.335], [5.238, 1.004, -12.296], [8.037, 5.566, -11.997], [2.746, 2.016, -11.732], [1.714, 6.428, -10.779], [6.603, 10.841, -10.786], [2.071, 8.837, -10.07], [2.253, 12.948, -9.967], [6.757, 3.902, -10.028], [2.367, 4.091, -9.941], [6.338, 8.49, -9.864], [6.297, 0.224, -9.828], [0.057, 0.052, -8.522], [4.549, 4.408, -8.476], [0.057, 8.635, -8.409], [4.109, 8.685, -8.411], [0.142, 4.209, -8.384], [4.201, 0.072, -8.259], [4.354, 2.27, -6.843], [4.327, 6.509, -6.9], [4.302, 10.819, -6.85], [0.018, 2.104, -6.839], [0.019, 6.441, -6.919], [8.62, 10.836, -6.929], [6.486, 10.809, -5.35], [6.486, 2.162, -5.35], [6.486, 6.486, -5.35], [2.162, 10.809, -5.35], [2.162, 2.162, -5.35], [2.162, 6.486, -5.35], [6.486, 12.971, -3.822], [6.486, 4.324, -3.822], [6.486, 8.647, -3.822], [2.162, 12.971, -3.822], [2.162, 4.324, -3.822], [2.162, 8.647, -3.822], [0.0, 8.647, -2.293], [0.0, 0.0, -2.293], [0.0, 4.324, -2.293], [4.324, 8.647, -2.293], [4.324, 0.0, -2.293], [4.324, 4.324, -2.293], [0.0, 10.809, -0.764], [0.0, 2.162, -0.764], [0.0, 6.486, -0.764], [4.324, 10.809, -0.764], [4.324, 2.162, -0.764], [4.324, 6.486, -0.764], [2.162, 6.486, 0.764], [2.162, 10.809, 0.764], [2.162, 2.162, 0.764], [6.486, 6.486, 0.764], [6.486, 10.809, 0.764], [6.486, 2.162, 0.764], [2.162, 8.647, 2.293], [2.162, 12.971, 2.293], [2.162, 4.324, 2.293], [6.486, 8.647, 2.293], [6.486, 12.971, 2.293], [6.486, 4.324, 2.293], [4.324, 4.324, 3.822], [4.324, 8.647, 3.822], [4.324, 0.0, 3.822], [8.647, 4.324, 3.822], [8.647, 8.647, 3.822], [8.647, 0.0, 3.822], [4.324, 6.486, 5.35], [4.324, 10.809, 5.35], [4.324, 2.162, 5.35], [8.647, 6.486, 5.35], [8.647, 10.809, 5.35], [8.647, 2.162, 5.35], [6.51, 2.118, 6.897], [6.472, 6.532, 6.848], [6.489, 10.851, 6.825], [2.123, 2.195, 6.93], [2.163, 6.52, 6.925], [2.148, 10.824, 6.906], [6.748, 8.682, 8.288], [2.338, 4.359, 8.482], [1.978, 8.688, 8.468], [6.791, 12.946, 8.463], [1.904, 0.016, 8.515], [6.34, 4.29, 8.539], [4.347, 0.03, 8.65], [4.387, 8.621, 9.128], [0.04, 4.743, 9.494], [5.758, 3.765, 11.18], [8.299, 7.274, 11.114], [3.424, 6.142, 11.521], [5.035, 9.196, 11.739], [0.299, 10.895, 12.297], [0.096, 4.197, 12.363], [6.026, 6.453, 12.304], [5.823, 0.089, 12.337], [2.916, 2.146, 12.354], [7.336, 8.755, 13.487], [1.402, 6.592, 13.536], [4.35, 4.363, 13.567], [7.1, 2.298, 13.595], [1.49, 0.078, 13.698], [4.346, 10.956, 13.722], [4.376, 7.623, 14.371], [7.257, 11.967, 14.625], [7.257, 5.481, 14.667], [1.506, 3.266, 14.679], [4.368, 1.142, 14.718], [1.541, 9.819, 14.686], [8.574, 1.113, 15.542], [5.747, 9.7, 15.54], [2.824, 5.417, 15.514], [8.626, 7.615, 15.55], [5.708, 3.294, 15.601], [2.852, 11.928, 15.641], [2.27, 7.686, 16.113], [5.083, 5.579, 16.139], [8.005, 9.862, 16.166], [7.974, 3.375, 16.195], [5.126, 12.005, 16.226], [2.196, 1.2, 16.241], [6.477, 1.17, 17.183], [6.476, 7.648, 17.158], [3.582, 3.342, 17.175], [0.701, 11.977, 17.177], [3.609, 9.803, 17.174], [0.719, 5.497, 17.152], [0.699, 2.254, 18.234], [0.734, 8.722, 18.19], [6.469, 4.424, 18.216], [3.601, 0.085, 18.248], [6.496, 10.88, 18.232], [3.594, 6.572, 18.212], [7.991, 0.142, 19.218], [7.996, 6.635, 19.202], [5.107, 2.31, 19.216], [2.229, 10.947, 19.214], [5.112, 8.782, 19.21], [2.219, 4.475, 19.206], [8.608, 4.352, 19.81], [8.623, 10.818, 19.816], [5.736, 6.51, 19.808], [2.847, 2.19, 19.817], [5.738, 0.018, 19.822], [2.854, 8.665, 19.812], [7.244, 2.249, 20.812], [7.248, 8.728, 20.813], [4.36, 4.411, 20.807], [1.479, 0.081, 20.815], [4.363, 10.888, 20.81], [1.483, 6.567, 20.813], [1.475, 3.328, 21.841], [1.482, 9.811, 21.849], [7.247, 5.487, 21.844], [4.358, 1.166, 21.848], [7.243, 11.975, 21.845], [4.366, 7.642, 21.845], [8.613, 1.105, 22.842], [8.619, 7.59, 22.836], [5.731, 3.266, 22.842], [2.85, 11.916, 22.844], [5.734, 9.752, 22.838], [2.852, 5.422, 22.84], [7.993, 3.386, 23.45], [7.989, 9.874, 23.445], [5.111, 5.545, 23.446], [2.223, 1.231, 23.452], [5.104, 12.04, 23.449], [2.23, 7.706, 23.444], [6.48, 1.17, 24.435], [6.485, 7.654, 24.424], [3.594, 3.327, 24.44], [0.707, 11.984, 24.428], [3.597, 9.814, 24.419], [0.717, 5.495, 24.43], [0.714, 2.247, 25.503], [0.714, 8.736, 25.479], [6.479, 4.396, 25.493], [3.587, 0.092, 25.499], [6.463, 10.905, 25.499], [3.599, 6.56, 25.486]]}}, {"contact_face": "(100)", "contact_strains_percent": [-0.9, -6.4], "area_angstrom2": 112.2, "formula": "Si36Te57Zn47Zr48", "electron_barrier_eV": 1.4, "hole_barrier_eV": 0.56, "interface_energy_J_per_m2": 0.86, "rough_electron_barriers_at_the_semiconductors_upper_and_lower_faces_from_the_field_in_its_middle_eV": [1.28, 1.53], "k_mesh": [4, 2, 1], "largest_force_eV_per_angstrom": 0.113, "relaxation_settled": true, "thickest_mixed_layer_angstrom": 0.0, "contact_atoms": 84, "contact_atoms_over_3.6_angstrom_from_the_semiconductors": 60, "structure_from_the_learned_potential": {"lattice_angstrom": [[4.324, 4.324, 0.0], [-12.971, 12.971, 0.0], [-6.116, 5.097, 40.431]], "species": ["Si", "Si", "Si", "Si", "Si", "Si", "Si", "Si", "Si", "Si", "Si", "Si", "Zr", "Zr", "Zr", "Zr", "Zr", "Zr", "Zr", "Zr", "Zr", "Zr", "Zr", "Zr", "Te", "Te", "Te", "Te", "Te", "Te", "Te", "Zn", "Zn", "Zn", "Zn", "Zn", "Te", "Te", "Te", "Te", "Te", "Te", "Zn", "Zn", "Zn", "Zn", "Zn", "Zn", "Te", "Te", "Te", "Te", "Te", "Te", "Zn", "Zn", "Zn", "Zn", "Zn", "Zn", "Te", "Te", "Te", "Te", "Te", "Te", "Zn", "Zn", "Zn", "Zn", "Zn", "Zn", "Te", "Te", "Te", "Te", "Te", "Te", "Zn", "Zn", "Zn", "Zn", "Zn", "Zn", "Te", "Te", "Te", "Te", "Te", "Te", "Zn", "Zn", "Zn", "Zn", "Zn", "Zn", "Te", "Te", "Te", "Te", "Te", "Te", "Zn", "Zn", "Zn", "Zn", "Zn", "Zn", "Te", "Te", "Te", "Te", "Te", "Te", "Zn", "Zn", "Zn", "Zn", "Zn", "Te", "Te", "Te", "Zn", "Te", "Te", "Te", "Te", "Te", "Zr", "Zr", "Zr", "Zr", "Zr", "Zr", "Zr", "Zr", "Zr", "Zr", "Zr", "Zr", "Si", "Si", "Si", "Si", "Si", "Si", "Si", "Si", "Si", "Si", "Si", "Si", "Zr", "Zr", "Zr", "Zr", "Zr", "Zr", "Zr", "Zr", "Zr", "Zr", "Zr", "Zr", "Si", "Si", "Si", "Si", "Si", "Si", "Si", "Si", "Si", "Si", "Si", "Si", "Zr", "Zr", "Zr", "Zr", "Zr", "Zr", "Zr", "Zr", "Zr", "Zr", "Zr", "Zr"], "cartesian_positions_angstrom": [[-5.819, 7.108, -17.382], [-12.261, 13.561, -17.381], [-5.118, 12.109, -17.35], [-8.698, 12.804, -17.351], [1.422, 5.658, -17.278], [-2.118, 6.341, -17.272], [-10.214, 14.581, -16.811], [-0.814, 2.417, -16.756], [-3.748, 8.119, -16.756], [-6.704, 13.872, -16.76], [-7.428, 8.836, -16.757], [-0.108, 7.41, -16.726], [-4.228, 5.563, -15.879], [3.043, 4.066, -15.881], [-3.494, 10.56, -15.805], [-10.711, 11.972, -15.796], [-7.116, 11.239, -15.78], [-0.402, 4.833, -15.31], [-5.62, 8.412, -14.906], [1.017, 1.826, -14.846], [-5.005, 13.403, -14.826], [-2.548, 2.731, -14.788], [-1.896, 7.722, -14.784], [-8.557, 14.095, -14.736], [-1.724, 10.294, -13.523], [-2.789, 5.327, -13.504], [-8.355, 16.64, -13.507], [-8.908, 11.533, -13.456], [-5.301, 10.878, -13.436], [-0.184, 3.031, -12.721], [0.042, 6.564, -12.664], [-6.807, 13.855, -12.485], [-10.459, 14.2, -12.332], [-2.075, 2.154, -11.059], [-2.063, 6.413, -10.912], [-6.303, 10.755, -10.744], [-10.755, 12.828, -10.078], [-6.494, 8.37, -10.047], [2.238, 4.145, -10.036], [-2.249, 8.765, -9.982], [-6.47, 13.135, -9.928], [-2.2, 4.266, -9.567], [-12.891, 12.997, -8.531], [-4.373, 8.618, -8.432], [-8.75, 13.045, -8.447], [-8.519, 8.691, -8.394], [0.206, 4.29, -8.352], [-0.228, 8.635, -8.301], [-8.636, 10.858, -6.898], [-8.636, 15.179, -6.897], [-4.347, 6.496, -6.846], [-4.339, 10.812, -6.9], [0.022, 2.119, -6.873], [-0.002, 6.455, -6.845], [-2.162, 10.809, -5.35], [-6.486, 10.809, -5.35], [2.162, 6.486, -5.35], [-2.162, 6.486, -5.35], [-6.486, 15.133, -5.35], [2.162, 2.162, -5.35], [-6.486, 8.647, -3.822], [-6.486, 12.971, -3.822], [-2.162, 4.324, -3.822], [-2.162, 8.647, -3.822], [-10.809, 12.971, -3.822], [2.162, 4.324, -3.822], [0.0, 8.647, -2.293], [-4.324, 8.647, -2.293], [4.324, 4.324, -2.293], [0.0, 4.324, -2.293], [-4.324, 12.971, -2.293], [-8.647, 12.971, -2.293], [-4.324, 6.486, -0.764], [-4.324, 10.809, -0.764], [0.0, 2.162, -0.764], [0.0, 6.486, -0.764], [-8.647, 10.809, -0.764], [-8.647, 15.133, -0.764], [2.162, 6.486, 0.764], [-2.162, 6.486, 0.764], [-6.486, 15.133, 0.764], [2.162, 2.162, 0.764], [-2.162, 10.809, 0.764], [-6.486, 10.809, 0.764], [-2.162, 4.324, 2.293], [-2.162, 8.647, 2.293], [-10.809, 12.971, 2.293], [2.162, 4.324, 2.293], [-6.486, 8.647, 2.293], [-6.486, 12.971, 2.293], [4.324, 4.324, 3.822], [0.0, 4.324, 3.822], [-4.324, 12.971, 3.822], [-8.647, 12.971, 3.822], [0.0, 8.647, 3.822], [-4.324, 8.647, 3.822], [0.0, 2.162, 5.35], [0.0, 6.486, 5.35], [-8.647, 10.809, 5.35], [-8.647, 15.133, 5.35], [-4.324, 6.486, 5.35], [-4.324, 10.809, 5.35], [-6.49, 15.357, 6.847], [2.138, 2.22, 6.97], [-2.166, 10.804, 6.829], [-6.481, 10.876, 6.849], [2.162, 6.238, 6.916], [-2.152, 6.343, 6.841], [-6.298, 13.123, 8.287], [-6.532, 8.657, 8.325], [-2.186, 8.571, 8.299], [-2.069, 4.163, 8.39], [-11.005, 13.05, 8.504], [2.215, 4.276, 8.678], [-8.632, 12.913, 9.307], [-4.314, 4.375, 9.651], [-4.369, 8.688, 9.742], [-8.577, 8.813, 10.036], [0.08, 4.384, 10.183], [-4.166, 6.472, 11.193], [-8.266, 11.263, 11.258], [-4.391, 10.729, 11.319], [-1.723, 5.404, 11.565], [0.253, 7.343, 12.451], [-0.362, 2.073, 12.425], [-9.682, 14.516, 12.478], [-6.181, 13.71, 12.659], [-6.628, 8.529, 12.771], [-6.422, 11.141, 13.698], [-0.082, 4.692, 13.695], [-9.952, 11.919, 13.73], [-2.924, 10.352, 13.867], [-3.599, 5.506, 13.882], [3.603, 3.968, 13.873], [-2.17, 2.519, 14.722], [1.456, 1.796, 14.764], [-1.424, 7.567, 14.862], [-8.59, 8.988, 14.88], [-7.912, 14.069, 14.864], [-4.954, 8.267, 15.01], [1.732, 4.236, 15.712], [-8.281, 11.445, 15.75], [-11.878, 12.172, 15.732], [-1.825, 4.927, 15.771], [-4.715, 10.742, 15.807], [-5.428, 5.67, 15.83], [0.189, 5.986, 16.332], [-0.546, 0.946, 16.336], [-9.89, 13.205, 16.363], [-6.284, 12.488, 16.384], [-7.004, 7.417, 16.429], [-3.38, 6.677, 16.437], [-9.569, 15.675, 17.377], [-10.277, 10.627, 17.406], [-0.207, 3.394, 17.372], [-3.071, 9.169, 17.445], [-3.802, 4.103, 17.406], [-6.678, 9.897, 17.427], [-11.735, 13.496, 18.377], [-8.121, 12.784, 18.397], [1.95, 5.554, 18.373], [-5.238, 7.008, 18.439], [-1.62, 6.269, 18.412], [-4.522, 12.064, 18.427], [-7.723, 15.382, 19.445], [-8.436, 10.344, 19.46], [1.631, 3.113, 19.421], [-1.231, 8.878, 19.452], [-1.959, 3.82, 19.426], [-4.833, 9.616, 19.463], [-0.393, 2.065, 19.996], [-9.752, 14.329, 20.004], [0.346, 7.105, 20.006], [-6.857, 8.581, 20.035], [-3.251, 7.842, 20.019], [-6.136, 13.621, 20.025], [3.599, 3.95, 21.042], [-10.046, 11.883, 21.074], [0.006, 4.657, 21.043], [-2.855, 10.453, 21.07], [-3.57, 5.382, 21.035], [-6.439, 11.177, 21.069], [1.44, 1.78, 22.04], [-7.897, 14.033, 22.057], [-2.164, 2.484, 22.043], [-4.989, 8.296, 22.056], [-1.408, 7.543, 22.034], [-8.598, 9.022, 22.077]]}, "structure_relaxed_in_r2scan": {"lattice_angstrom": [[4.324, 4.324, 0.0], [-12.971, 12.971, 0.0], [-6.11, 5.097, 40.404]], "species": ["Si", "Si", "Si", "Si", "Si", "Si", "Si", "Si", "Si", "Si", "Si", "Si", "Zr", "Zr", "Zr", "Zr", "Zr", "Zr", "Zr", "Zr", "Zr", "Zr", "Zr", "Zr", "Te", "Te", "Te", "Te", "Te", "Te", "Te", "Zn", "Zn", "Zn", "Zn", "Zn", "Te", "Te", "Te", "Te", "Te", "Te", "Zn", "Zn", "Zn", "Zn", "Zn", "Zn", "Te", "Te", "Te", "Te", "Te", "Te", "Zn", "Zn", "Zn", "Zn", "Zn", "Zn", "Te", "Te", "Te", "Te", "Te", "Te", "Zn", "Zn", "Zn", "Zn", "Zn", "Zn", "Te", "Te", "Te", "Te", "Te", "Te", "Zn", "Zn", "Zn", "Zn", "Zn", "Zn", "Te", "Te", "Te", "Te", "Te", "Te", "Zn", "Zn", "Zn", "Zn", "Zn", "Zn", "Te", "Te", "Te", "Te", "Te", "Te", "Zn", "Zn", "Zn", "Zn", "Zn", "Zn", "Te", "Te", "Te", "Te", "Te", "Te", "Zn", "Zn", "Zn", "Zn", "Zn", "Te", "Te", "Te", "Zn", "Te", "Te", "Te", "Te", "Te", "Zr", "Zr", "Zr", "Zr", "Zr", "Zr", "Zr", "Zr", "Zr", "Zr", "Zr", "Zr", "Si", "Si", "Si", "Si", "Si", "Si", "Si", "Si", "Si", "Si", "Si", "Si", "Zr", "Zr", "Zr", "Zr", "Zr", "Zr", "Zr", "Zr", "Zr", "Zr", "Zr", "Zr", "Si", "Si", "Si", "Si", "Si", "Si", "Si", "Si", "Si", "Si", "Si", "Si", "Zr", "Zr", "Zr", "Zr", "Zr", "Zr", "Zr", "Zr", "Zr", "Zr", "Zr", "Zr"], "cartesian_positions_angstrom": [[-5.819, 7.097, -17.392], [-12.262, 13.549, -17.38], [-5.123, 12.109, -17.375], [-8.7, 12.801, -17.378], [1.424, 5.64, -17.286], [-2.127, 6.33, -17.283], [-10.215, 14.561, -16.787], [-0.816, 2.402, -16.737], [-3.755, 8.089, -16.729], [-6.717, 13.856, -16.733], [-7.446, 8.819, -16.725], [-0.106, 7.393, -16.71], [-4.24, 5.54, -15.891], [3.035, 4.069, -15.898], [-3.508, 10.552, -15.857], [-10.698, 11.966, -15.819], [-7.118, 11.247, -15.82], [-0.402, 4.818, -15.333], [-5.638, 8.406, -14.876], [1.04, 1.867, -14.831], [-5.031, 13.388, -14.791], [-2.549, 2.721, -14.781], [-1.887, 7.691, -14.787], [-8.57, 14.116, -14.713], [-1.742, 10.264, -13.544], [-2.773, 5.326, -13.512], [-8.352, 16.683, -13.53], [-8.917, 11.532, -13.472], [-5.317, 10.875, -13.449], [-0.166, 3.049, -12.7], [0.064, 6.558, -12.642], [-6.862, 13.926, -12.498], [-10.414, 14.208, -12.37], [-2.046, 2.129, -11.056], [-2.022, 6.43, -10.875], [-6.368, 10.757, -10.685], [-10.757, 12.818, -10.1], [-6.502, 8.358, -10.051], [2.257, 4.125, -10.02], [-2.26, 8.787, -9.978], [-6.464, 13.154, -9.951], [-2.2, 4.26, -9.569], [-12.875, 13.004, -8.528], [-4.383, 8.626, -8.428], [-8.755, 13.054, -8.466], [-8.522, 8.693, -8.386], [0.22, 4.294, -8.353], [-0.235, 8.641, -8.301], [-8.634, 10.864, -6.902], [-8.634, 15.178, -6.896], [-4.348, 6.504, -6.846], [-4.341, 10.814, -6.898], [0.026, 2.124, -6.871], [-0.003, 6.462, -6.845], [-2.162, 10.809, -5.35], [-6.486, 10.809, -5.35], [2.162, 6.486, -5.35], [-2.162, 6.486, -5.35], [-6.486, 15.133, -5.35], [2.162, 2.162, -5.35], [-6.486, 8.647, -3.822], [-6.486, 12.971, -3.822], [-2.162, 4.324, -3.822], [-2.162, 8.647, -3.822], [-10.809, 12.971, -3.822], [2.162, 4.324, -3.822], [0.0, 8.647, -2.293], [-4.324, 8.647, -2.293], [4.324, 4.324, -2.293], [0.0, 4.324, -2.293], [-4.324, 12.971, -2.293], [-8.647, 12.971, -2.293], [-4.324, 6.486, -0.764], [-4.324, 10.809, -0.764], [0.0, 2.162, -0.764], [0.0, 6.486, -0.764], [-8.647, 10.809, -0.764], [-8.647, 15.133, -0.764], [2.162, 6.486, 0.764], [-2.162, 6.486, 0.764], [-6.486, 15.133, 0.764], [2.162, 2.162, 0.764], [-2.162, 10.809, 0.764], [-6.486, 10.809, 0.764], [-2.162, 4.324, 2.293], [-2.162, 8.647, 2.293], [-10.809, 12.971, 2.293], [2.162, 4.324, 2.293], [-6.486, 8.647, 2.293], [-6.486, 12.971, 2.293], [4.324, 4.324, 3.822], [0.0, 4.324, 3.822], [-4.324, 12.971, 3.822], [-8.647, 12.971, 3.822], [0.0, 8.647, 3.822], [-4.324, 8.647, 3.822], [0.0, 2.162, 5.35], [0.0, 6.486, 5.35], [-8.647, 10.809, 5.35], [-8.647, 15.133, 5.35], [-4.324, 6.486, 5.35], [-4.324, 10.809, 5.35], [-6.489, 15.38, 6.836], [2.135, 2.218, 6.978], [-2.17, 10.811, 6.822], [-6.481, 10.878, 6.849], [2.158, 6.208, 6.902], [-2.149, 6.339, 6.817], [-6.299, 13.137, 8.267], [-6.522, 8.658, 8.327], [-2.211, 8.564, 8.264], [-2.049, 4.162, 8.344], [-11.01, 13.054, 8.511], [2.202, 4.286, 8.702], [-8.62, 12.883, 9.28], [-4.305, 4.565, 9.458], [-4.36, 8.697, 9.764], [-8.581, 8.82, 10.015], [0.018, 4.461, 10.144], [-4.216, 6.455, 11.174], [-8.283, 11.256, 11.255], [-4.42, 10.76, 11.302], [-1.758, 5.429, 11.627], [0.287, 7.352, 12.538], [-0.358, 2.096, 12.498], [-9.666, 14.476, 12.521], [-6.132, 13.681, 12.721], [-6.596, 8.486, 12.826], [-6.425, 11.118, 13.719], [-0.121, 4.704, 13.705], [-9.946, 11.9, 13.757], [-2.948, 10.29, 13.846], [-3.578, 5.54, 13.865], [3.643, 3.948, 13.871], [-2.152, 2.503, 14.818], [1.478, 1.777, 14.848], [-1.442, 7.558, 14.905], [-8.588, 8.978, 14.932], [-7.894, 14.05, 14.919], [-4.962, 8.27, 15.07], [1.744, 4.246, 15.691], [-8.272, 11.444, 15.767], [-11.865, 12.168, 15.749], [-1.834, 4.933, 15.785], [-4.703, 10.746, 15.818], [-5.435, 5.673, 15.806], [0.181, 5.985, 16.376], [-0.538, 0.931, 16.388], [-9.878, 13.192, 16.422], [-6.276, 12.476, 16.44], [-7.003, 7.416, 16.474], [-3.398, 6.68, 16.48], [-9.566, 15.667, 17.365], [-10.273, 10.619, 17.393], [-0.203, 3.392, 17.353], [-3.082, 9.162, 17.438], [-3.817, 4.104, 17.391], [-6.68, 9.891, 17.421], [-11.733, 13.494, 18.427], [-8.115, 12.78, 18.458], [1.949, 5.554, 18.406], [-5.238, 7.008, 18.485], [-1.628, 6.27, 18.453], [-4.522, 12.064, 18.48], [-7.729, 15.374, 19.44], [-8.44, 10.335, 19.452], [1.623, 3.104, 19.41], [-1.242, 8.877, 19.437], [-1.972, 3.815, 19.412], [-4.837, 9.608, 19.449], [-0.388, 2.058, 20.004], [-9.744, 14.32, 20.022], [0.35, 7.095, 20.014], [-6.844, 8.57, 20.052], [-3.239, 7.828, 20.029], [-6.128, 13.613, 20.043], [3.601, 3.934, 20.996], [-10.045, 11.867, 21.034], [0.006, 4.643, 20.993], [-2.858, 10.441, 21.034], [-3.576, 5.374, 20.999], [-6.43, 11.161, 21.033], [1.438, 1.768, 22.066], [-7.896, 14.022, 22.079], [-2.168, 2.476, 22.057], [-4.976, 8.276, 22.057], [-1.404, 7.536, 22.048], [-8.596, 9.005, 22.081]]}}], "notes_on_the_results": {"notes": ["in cells 1, 2 and 3 the two interfaces together are rich in the semiconductor's anions, as the search could choose among a face's endings and add atoms; a real contact with fewer to draw on could have another barrier", "the search could add or remove atoms at the chemical potentials given, as if from a reservoir, and the interface energy includes what that gained; had the two crystals been their only source, with pure elements left over, the same cells would give 2.00 J/m², or less if those elements reacted in turn", "the calculated gap is 0.2 to 0.4 eV narrower than the measured one"]}, "run_times": ["structure search with the learned potential PET-MAD, 4 runs (156 to 211 atoms): 577 to 861 s each on 16 vCPUs (Intel Xeon).", "r²SCAN relaxation in our DFT code (156 atoms): 171 s on 16 vCPUs (AMD EPYC).", "r²SCAN single point in our DFT code (156 atoms): 1,296 s on 60 vCPUs (Intel Xeon).", "r²SCAN relaxation in our DFT code, 2 runs (188 to 211 atoms): 669 to 684 s each on 60 vCPUs (Intel Xeon).", "r²SCAN single point in our DFT code, 2 runs (188 to 211 atoms): 149 to 159 s each on 60 vCPUs (AMD EPYC)."]}